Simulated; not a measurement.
{"title": "GaCH₃(g) → GaCH₃*, on H-covered AlN(000-1)", "sort": "adsorption of a growth species", "process": "epitaxy on AlN from the vapour, or its doping, pretreatment or contamination", "equation": "GaCH₃(g) → GaCH₃*", "surface": "H-covered AlN(000-1): the face that ends in N. Three top atoms in four bear H. In the equation, * marks a group on the surface.", "molecules": ["monomethylgallium"], "series": [{"series": "adsorption of a growth species, as the crystal changes (reaction: GaCH₃(g) → GaCH₃*; face: (000-1); cover: H; with one top atom in four uncovered)", "what_changes": "the crystal", "here": "AlN"}, {"series": "adsorption of a growth species, as the face changes (reaction: GaCH₃(g) → GaCH₃*; crystal: AlN; cover: H)", "what_changes": "the face", "here": "(000-1), with one top atom in four uncovered"}, {"series": "adsorption of a growth species, as the reaction changes (crystal: AlN; face: (000-1); cover: H; with one top atom in four uncovered)", "what_changes": "the reaction", "here": "GaCH₃(g) → GaCH₃*"}], "method": {"slab": "The slab has 8 atomic layers, and was built at the bulk's r²SCAN+rVV10 lattice constants. Its lowest two layers are held, as is the underside's ending of H on three dangling bonds in four and NH₃ on the fourth. The top's reconstruction and cover were chosen, and weren't tested against others. For this record DFT relaxed all but the 45 held atoms of the slab's 126 (Al₄₈N₅₁H₂₇), in a periodic cell of 10.75 by 10.75 Å at 120° (1.00 nm²) that is 30 Å high.", "dft": "Plane-wave PAW DFT in our DFT code, with a cutoff of 510 eV (around which the plane waves fade out), a 2×2 mesh of k-points shifted from Γ by 0.5 and 0.5 of a step, Gaussian smearing of 0.02 eV and a dipole correction. Each gas is one molecule in a box, at the same cutoff. Structures were converged on r²SCAN+rVV10's own forces, to 0.03 eV/Å unless a doubt says otherwise, by our optimiser, in which a learned potential only chooses the next point. Each energy is then a single point with a search for lower electronic states, magnetic ones included. The values in HSE06-D3(BJ), rev-vdW-DF2, RPBE and ωB97M-V are such single points on r²SCAN+rVV10's structures, and not those methods' own minima or saddles. RPBE has no dispersion term, so can put a state that dispersion binds, as it does a large adsorbed molecule, far too high.", "search": "Where a state's sites or forms were searched, that was done with the potential PET-MAD (PET-MAD-S 1.6, learned from r²SCAN without spin), with D3(BJ) added. DFT relaxed the lowest few, and its lowest is given, passing over any that were seen to have split or swapped atoms. A lower form may exist."}, "known_errors": ["This sort of step hasn't been checked against measurements. Where 17 of our saddles' energies from the gas were set against experiments, mostly for small molecules on silicon and metals, r²SCAN+rVV10 was off by 0.38 eV on average (70% of their mean size), and too low in 16. On the same structures the error was 0.30 eV (55%) in rev-vdW-DF2, 0.28 eV (51%) in RPBE.", "On our structures, mostly of non-metals, VASP's single points repeated 133 of r²SCAN+rVV10's barriers to 0.008 eV on average (1% of their mean size), and 159 reaction energies to 0.012 eV (1%). A finer k-mesh moved such values by under 0.01 eV on average (under 1%), and by 0.17 eV at most.", "Energies are electronic ones, extrapolated to no smearing, with no zero-point, thermal or entropy terms and no spin–orbit coupling. They hold for this slab and coverage, and the slab's size wasn't varied for this case."], "values": [{"quantity": "adsorption energy", "definition": "The energy with the molecule in the lowest place that was found, less that of the surface and the molecule apart, so it's negative where it binds. No path from the gas was calculated. Forms in which it takes a covering atom from the surface, which can lie lower, were passed over.", "eV": {"r²SCAN+rVV10": -1.29, "HSE06-D3(BJ)": -1.37, "rev-vdW-DF2": -1.07, "RPBE": -0.42, "ωB97M-V": -1.17}, "agreement": "The slab's 4 methods with dispersion agree on the sign, and span 0.30 eV, or 23% of r²SCAN+rVV10's value. RPBE, without dispersion, has the same sign as r²SCAN+rVV10."}], "states": {"about": "All of these are r²SCAN+rVV10's, unless a key names another method. An atom's number is its place in the cell, and a bonded neighbour is any atom within about 1.3 times the sum of the covalent radii, which at a saddle can be a mere contact. A slab's gap and edges are those of the whole thin slab at its k-points, surface states and underside included, so they aren't the material's own. Those points omit Γ, so they can overstate even the slab's gap, and serve only to compare states. Where a molecule has no bound empty level, its LUMO is a state of its box. The dipole is the whole cell's, and is positive where its positive end is on top.", "each": [{"state": "the surface", "formula": "Al₄₈N₅₁H₂₇", "forms_relaxed_by_dft": 1, "gap_eV": {"r²SCAN+rVV10": 3.65, "HSE06-D3(BJ)": 4.1}, "band_edges_from_the_vacuum_eV": {"r²SCAN+rVV10": {"highest_filled": -4.3, "lowest_empty": -0.66}, "HSE06-D3(BJ)": {"highest_filled": -4.79, "lowest_empty": -0.68}}, "dipole_e_Å": 1.0}, {"state": "GaCH₃ in the gas", "formula": "GaCH₃", "bonded_neighbours_Å": {"Ga1": "C2 2.02", "C2": "H5 1.10, H3 1.10, H4 1.10, Ga1 2.02"}, "bader_charges_e": {"Ga1": 0.51, "C2": -0.47}, "homo_lumo_gap_eV": {"r²SCAN+rVV10": 3.1, "HSE06-D3(BJ)": 3.63}}, {"state": "GaCH₃ on the surface", "formula": "Al₄₈GaCH₃₀N₅₁", "forms_relaxed_by_dft": 5, "bonded_neighbours_Å": {"Ga127": "C128 2.06, N1 2.15", "C128": "H130 1.09, H131 1.10, H129 1.10, Ga127 2.06"}, "bader_charges_e": {"Ga127": 0.46, "C128": -0.41}, "gap_eV": {"r²SCAN+rVV10": 2.23, "HSE06-D3(BJ)": 2.77}, "band_edges_from_the_vacuum_eV": {"r²SCAN+rVV10": {"highest_filled": -4.2, "lowest_empty": -1.97}, "HSE06-D3(BJ)": {"highest_filled": -4.45, "lowest_empty": -1.68}}, "dipole_e_Å": 0.38, "positions_Å": "N1 1.79 0.00 16.37; Ga127 2.20 0.03 18.48; C128 0.37 -0.58 19.22; H129 0.25 -1.66 19.10; H130 0.36 -0.39 20.30; H131 -0.51 -0.09 18.79"}]}, "run_times": ["relaxations with the learned potential PET-MAD and D3(BJ) (131 atoms): 252 s on 8 vCPUs (AMD EPYC).", "r²SCAN+rVV10 relaxation in our DFT code, with the learned potential PET-MAD choosing the steps, 6 runs (126 to 131 atoms): 60 to 1,165 s each on 16 vCPUs (AMD EPYC, Intel Xeon).", "r²SCAN+rVV10 single point in our DFT code, with a search for lower electronic states, 6 runs (126 to 131 atoms): 86 to 255 s each on 16 vCPUs (AMD EPYC, Intel Xeon, Intel Xeon Platinum 8488C).", "rev-vdW-DF2 single point in our DFT code, with a search for lower electronic states, 2 runs (126 to 131 atoms): 65 to 150 s each on 16 vCPUs (Intel Xeon).", "RPBE single point in our DFT code, with a search for lower electronic states, 2 runs (126 to 131 atoms): 52 to 55 s each on 16 vCPUs (AMD EPYC, Intel Xeon).", "HSE06-D3(BJ) single point in our DFT code, with a search for lower electronic states (126 atoms): 593 s on 16 vCPUs (Intel Xeon).", "ωB97M-V single point in our DFT code, with a search for lower electronic states (126 atoms): 1,524 s on 16 vCPUs (Intel Xeon).", "r²SCAN+rVV10 relaxation of a molecule in our DFT code, with the learned potential PET-MAD choosing the steps (5 atoms): 16 s on 8 vCPUs (AMD EPYC).", "r²SCAN+rVV10 single point of a molecule in our DFT code, with a search for lower electronic states (5 atoms): 24 s on 8 vCPUs (AMD EPYC).", "rev-vdW-DF2 single point of a molecule in our DFT code, with a search for lower electronic states (5 atoms): 12 s on 8 vCPUs (AMD EPYC).", "RPBE single point of a molecule in our DFT code, with a search for lower electronic states (5 atoms): 10 s on 8 vCPUs (AMD EPYC).", "HSE06-D3(BJ) single point of a molecule in our DFT code, with a search for lower electronic states (5 atoms): 21 s on 8 vCPUs (AMD EPYC).", "ωB97M-V single point of a molecule in our DFT code, with a search for lower electronic states (5 atoms): 65 s on 8 vCPUs (AMD EPYC).", "HSE06-D3(BJ) single point in our DFT code, with a search for lower electronic states (131 atoms): 26 s on one H100.", "ωB97M-V single point in our DFT code, with a search for lower electronic states (131 atoms): 50 s on one H100."]}